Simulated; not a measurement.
{"formula": "Sc5RhPt2", "space_group": "Pbam", "property": "optical response and colour of a metal", "method": {"name": "r²SCAN", "program": "dft", "known_error": "In our tests on 21 metals, its reflectance near 633 nm missed the measured one by 4 percentage points in the median, but by 19 to 28 in copper, TiN and AuAl₂, and in an earlier test by 38 in VN."}, "notes": ["The spectrum is that of independent particles, without local fields or spin–orbit coupling. The free electrons' damping isn't calculated, but taken as 0.1 eV. The transitions between bands are smeared by 0.1 eV, and their lifetimes, which would smooth peaks and dips, are left out.", "A reflectance is a flat surface's at normal incidence, and the colour is that of its mirror reflection in daylight. They and ε are means over polarisations. The film is free-standing and has that mean ε, and the sunlight is AM1.5G. The sphere is far smaller than the wavelength, and a value for a range is a mean over photon energy. The dip is the lowest clear local minimum from 390 to 750 nm, and its place is only rough.", "The lowest plasmon is taken as the first energy at which ε₁ rises through zero with an ε₂ under 2, or under 5 if that zero is sharp. The strongest peak of energy loss can lie far higher. Over 8 eV ε₁ often grazes zero, so the plasmon can be many eV wide, and another zero could have counted. Its energy hasn't been tested against measurement."], "values": {"unscreened_plasma_energy_of_free_electrons_eV": 2.39, "least_unscreened_plasma_energy_over_polarisations_eV": 2.1, "polarisation_of_plasmon_and_onset": "along c", "lowest_plasmon_eV": 12.09, "interband_onset_eV": null, "reflectance_percent": {"450 nm": 40, "550 nm": 45, "633 nm": 51, "650 nm": 52}, "permittivity_at_633_nm": {"ε1": -1.1, "ε2": 15}, "dip_in_reflectance": {"wavelength_nm": 440, "reflectance_percent": 39}, "interband_ε2": {"0.5 eV": 60, "0.75 eV": 40, "1 eV": 29, "1.25 eV": 28, "1.5 eV": 25, "2 eV": 15, "3 eV": 13, "5 eV": 9.1}, "plasmonic_quality_−ε1/ε2_at_633_nm": 0.07, "colour_CIELAB": {"L*": 73, "a*": 5, "b*": 6, "C*": 8}, "sunlight_absorbed_by_an_opaque_piece_percent": 46, "daylight_through_a_10_nm_film_percent": 34, "width_of_hyperbolic_range_eV": 0.0, "absorption_of_a_small_sphere_in_water_um2_per_um3": {"400 to 700 nm": 17, "700 to 1350 nm": 5.6}, "mean_interband_ε2_from_800_to_2500_nm": 34}, "structure": {"cell": {"a": 6.359, "b": 10.868, "c": 4.495}, "sites": [["Sc", "2a", 0, 0, 0], ["Sc", "4g", 0.1515, 0.2854, 0], ["Sc", "4h", 0.18, 0.5969, 0.5], ["Rh", "2c", 0, 0.5, 0], ["Pt", "4h", 0.0811, 0.8464, 0.5]], "relaxed_in": "r²SCAN", "starting_structure": "a calculated one from the Alexandria database"}, "ground_state": {"method": "r²SCAN", "program": "dft", "energy_above_hull_meV_per_atom": 73, "magnetic_order": "none"}, "notes_on_the_results": {"notes": ["The free electrons' plasma energy is 2.39 eV (2.1 along a, 2.3 along b and 2.8 along c). The plasmon is given for light polarised along c, where the crystal conducts best. That polarisation's ε₁ first rises through zero at 0.98 eV, but with an ε₂ of 28 that is too damped to count as a plasmon. The lowest zero that is sharp, or has little loss, is the plasmon at 12.09 eV.", "Up to 8 eV, the mean ε₂ of the transitions between bands has a local peak of 14 at 3.8 eV. For light polarised along c, the ε₂ of the transitions between bands is already over 1 at 0.3 eV, the lowest energy that is looked at, so no onset is given. A clear window, in which it stays under 1 just above the plasmon, is looked for only where the plasmon lies under 5 eV.", "At 633 nm, by axis, ε is 0.72 + 17i along a, −2.8 + 16i along b and −1.3 + 13i along c. Depending on the polarisation, it reflects 50% along a, 54% along b and 49% along c, a contrast of 6 points by the unrounded values.", "The absorption of a small sphere of it in water has no strong, clear peak between 0.5 and 5 eV, but rises to 57 μm² per μm³ by 5 eV. The sphere's plasmon needs ε₁ near −3.5 and a small ε₂.", "From 0.55 eV to 1.02 eV, ε₁ is negative for one polarisation and positive for another, and that is the widest of several such stretches. But to count as hyperbolic it has to be larger in size than ε₂ in both, and no such range is 0.05 eV wide. Within that stretch it comes nearest at 0.63 eV, where ε is 2.5 + 51i along a, 0.18 + 54i along b and −29 + 42i along c."]}, "run_times": {"this_property": ["r²SCAN single point with independent-particle optics (16 atoms, 210 k-points, 105-point k-mesh for the optics, 280 bands, k·p interpolation between the k-points): 37 s on 16 vCPUs (AMD EPYC)."]}}